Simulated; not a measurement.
{"formula": "Zn3Cr4PaO12", "space_group": "Im-3", "property": "plasma frequency and Fermi velocity", "method": {"name": "r²SCAN+U (U = 1 eV on Cr)", "program": "The DFT code and BoltzTraP2 26.3.1", "known_error": "In our tests on 28 metals, its plasma frequencies missed the measured ones by 13% in the median and were mostly too high, most of all in the magnets Fe and FeSn, at 1.7 and 2.6 times the measured."}, "notes": ["BoltzTraP2 interpolated the bands from 779 irreducible k-points. The sums over the Fermi surface are at 300 K, without spin–orbit coupling, averaged over magnetic domains. The plasma frequency is Drude's, unscreened. All electrons are taken to have one mean free path λ, which isn't calculated. Correlations that make electrons heavier are left out.", "In reality an actinide's 5f bands are much changed by spin–orbit coupling and by correlation, which are left out, so these figures are only a rough guide wherever those bands reach the Fermi level.", "These figures depend on the U, and this method can leave a real Mott insulator metallic.", "These are the figures of the magnetic order that is given, and can change much with that order.", "The remaining notes are on the crystal's structure and ground state.", "Few compounds of Pa have been made, so a missing competing phase is likelier than usual.", "r²SCAN+U can choose the wrong magnetic order, or give one to a crystal that really has none."], "caution": "The crystal's structure or ground state is in some doubt; see the notes after the results.", "values": {"plasma_frequency_eV": 1.19, "rms_fermi_velocity_1e5_m_per_s": 1.25, "resistivity_times_mean_free_path_1e-16_ohm_m2": 46.8}, "structure": {"cell": {"a": 7.372}, "sites": [["Zn", "6b", 0, 0.5, 0.5], ["Cr", "8c", 0.25, 0.25, 0.25], ["Pa", "2a", 0, 0, 0], ["O", "24g", 0, 0.1764, 0.2909]], "relaxed_in": "r²SCAN+U (U = 1 eV on Cr)", "starting_structure": "a calculated one from the Alexandria database"}, "ground_state": {"method": "r²SCAN+U", "program": "dft", "energy_above_hull_meV_per_atom": 142, "magnetic_order": "antiferromagnetic", "kind_of_order_is_decided_in_this_method": false}, "notes_on_the_results": {"notes": ["On their own k-mesh, these sums have 0.34 states per eV and atom at the Fermi level.", "The remaining notes are on the crystal's structure and ground state.", "The magnetic order is undecided, since the lowest states are too close to rank with confidence.", "In its magnetic order, a distortion strains the crystal by up to 0.5%, which is averaged out in the structure that is given.", "The ground state's Fermi level lies about 0.3 eV below a gap of about 1.2 eV, with 1 hole between them for every 20 atoms.", "The crystal comes out as a metal with its U, which suits insulators: a U favours moments, and an order of charges or orbitals that would open a gap can be missed."]}, "run_times": {"this_property": ["r²SCAN+U single point with band energies, 6 runs (20 atoms, 500 k-points, spin-polarised): from 83 s (bands at 143 k-points) to 3.8 min (bands at 389 k-points) on 16 vCPUs (Intel Xeon), summing to 14 min.", "BoltzTraP2, band interpolation and Boltzmann transport, 3 runs (20 atoms, 10 bands): from 5 s (143 irreducible k-points) to 7 s (779 irreducible k-points) on 4 vCPUs (AMD EPYC), summing to 17 s.", "Together these used 3.9 vCPU-hours."]}}